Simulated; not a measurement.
{"formula": "NaSb5O8", "space_group": "P-1", "property": "Bader charges", "method": {"name": "r²SCAN, with Bader's analysis of the density", "program": "our DFT code", "known_error": "In our tests on over 100 crystals, our DFT code's and VASP's mean charges of an element differed by 0.01 e in the median, and by about 0.3 e at most, in perchlorates, where our DFT code's match a calculation with all the electrons."}, "notes": ["A Bader charge is not an oxidation state: in a salt it's usually smaller, and in an alloy it also counts how the atoms share the space.", "Our own script averages the atoms' charges, and gives any maximum of the density on a bond between two like atoms of a non-metal or metalloid to those atoms.", "The values leave out spin–orbit coupling.", "The remaining notes are on the crystal's structure and ground state.", "The gap in r²SCAN is typically 20 to 30% too narrow, by our tests."], "values": {"mean_charges_e": {"Na": 0.9, "Sb": 1.91, "O": -1.31}, "mean_basin_volumes_Å3": {"Na": 9.2, "Sb": 22.3, "O": 15.2}}, "structure": {"cell": {"a": 7.274, "b": 7.371, "c": 9.759, "alpha": 74.65, "beta": 73.89, "gamma": 86.58}, "sites": [["Na", "2i", 0.2447, 0.4378, 0.4645], ["Sb", "2i", 0.0369, 0.3949, 0.1645], ["Sb", "2i", 0.0366, 0.8184, 0.2261], ["Sb", "2i", 0.2425, 0.9401, 0.474], ["Sb", "2i", 0.3998, 0.2394, 0.8259], ["Sb", "2i", 0.4784, 0.6949, 0.8401], ["O", "2i", 0.0055, 0.8888, 0.4214], ["O", "2i", 0.041, 0.5485, 0.3167], ["O", "2i", 0.0529, 0.3618, 0.9383], ["O", "2i", 0.2525, 0.1912, 0.6986], ["O", "2i", 0.3091, 0.1898, 0.3365], ["O", "2i", 0.3217, 0.4537, 0.0749], ["O", "2i", 0.3541, 0.7986, 0.3143], ["O", "2i", 0.4387, 0.5142, 0.7337]], "relaxed_in": "r²SCAN", "starting_structure": "a measured one from the Crystallography Open Database"}, "ground_state": {"method": "r²SCAN", "program": "our DFT code", "energy_above_hull_meV_per_atom": 0, "magnetic_order": "none"}, "run_times": {"this_property": ["Our DFT code, r²SCAN single point with Bader charges (28 atoms, 100 k-points): 30 s on 16 vCPUs (AMD EPYC)."]}}